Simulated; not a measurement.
{"formula": "KAgHfCl6", "space_group": "P-31c", "property": "band gap", "method": {"name": "HSE06, without phonons or spin–orbit coupling, but for the values that name the coupling", "program": "dft"}, "notes": ["The change that spin–orbit coupling makes to the gap is from HSE06 made self-consistent with it."], "values": {"band_gap_eV": 4.45, "gap_type": "direct", "valence_top_at": "Γ", "conduction_bottom_at": "Γ", "least_direct_gap_eV": 4.45, "band_gap_with_spin_orbit_eV": 4.39, "least_direct_gap_with_spin_orbit_eV": 4.39}, "structure": {"cell": {"a": 6.834, "c": 12.708}, "sites": [["K", "2b", 0, 0, 0], ["Ag", "2c", "1/3", "2/3", 0.25], ["Hf", "2d", "2/3", "1/3", 0.25], ["Cl", "12i", 0.0316, 0.3847, 0.6373]], "relaxed_in": "r²SCAN+rVV10", "starting_structure": "a calculated one from the Alexandria database"}, "ground_state": {"method": "r²SCAN+rVV10", "program": "dft", "energy_above_hull_meV_per_atom": 31, "band_gap_eV": 3.29, "band_gap_with_spin_orbit_eV": 3.21, "magnetic_order": "none"}, "notes_on_the_results": {"on_the_method": {"known_error": "In our tests on ten ionic halides to which it gave 4 to 6 eV, HSE06 was 1.1 to 2.6 eV narrower than the measured band gap."}}, "run_times": {"this_property": ["HSE06 single point with band energies (18 atoms, 12 k-points, bands at 4 k-points): 18 s on 16 vCPUs (AMD EPYC).", "HSE06 single point (18 atoms, 12 k-points): 15 s on 16 vCPUs (Intel Xeon).", "HSE06+SOC single point (18 atoms, 12 k-points): 46 s on 16 vCPUs (AMD EPYC).", "Together these used 21 vCPU-minutes."]}}